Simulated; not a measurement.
{"formula": "Na3Tl3HgBr8", "space_group": "R-3m", "property": "relaxed structure and formation energy", "method": {"name": "r²SCAN+rVV10", "program": "our DFT code"}, "notes": ["A learned potential took the relaxation's first steps, and DFT finished it. No distortion of lower symmetry was looked for, except any that an order of spins or orbitals brings, so the crystal may be unstable against one.", "The values with spin–orbit coupling rest on a further run, with no atom moved. All the others leave it out. In our tests on six compounds, our DFT code and VASP differed by 0.01 eV per atom on average in the coupling's effect on the formation energy.", "The hull is built from a list of measured and predicted phases of these elements, in the same method. Most of those were relaxed by a learned potential and then loosely by DFT, which in a few left the potential's cell as it was.", "Without spin–orbit coupling, which lowers free atoms of Tl, Pb, Bi and Po, the cohesive energy is too high.", "A label such as Br1 counts that element's sites, in the structure's order.", "The formation energy is relative to bcc Na, hcp Tl, solid Hg and solid Br₂.", "Our list of phases has no other structure of this formula, so none was compared.", "Without spin–orbit coupling, the gap in r²SCAN+rVV10 of a halide of Tl or Pb is typically about 10% too narrow."], "values": {"formation_energy_eV_per_atom": -1.177, "energy_above_hull_meV_per_atom": 47, "cohesive_energy_eV_per_atom": 2.71, "band_gap_eV": 2.07, "gap_is_direct": false, "least_direct_gap_eV": 2.31, "density_g_per_cm3": 5.29, "volume_Å3_per_atom": 31.84, "magnetic_order": "none", "formation_energy_with_spin_orbit_eV_per_atom": -1.139, "band_gap_with_spin_orbit_eV": 2.05, "least_direct_gap_with_spin_orbit_eV": 2.28, "dimensions_of_bonding": 3, "is_polar": false, "nearest_neighbours_Å": {"Hg–Br": 2.85, "Na–Br": 2.95, "Tl–Br": 3.29}, "neighbours": {"Na": "6 Br (2 at 2.95 and 4 at 2.96 Å) [NaBr₆ octahedron, angles 84 to 96°]", "Tl": "6 Br at 3.29 Å [TlBr₆ octahedron, angles 77 to 103°]", "Hg": "6 Br at 2.85 Å [HgBr₆ octahedron]", "Br1": "3 Na at 2.95 Å and 3 Tl at 3.29 Å", "Br2": "1 Hg at 2.85 Å, 2 Na at 2.96 Å and 2 Tl at 3.29 Å"}, "lowest_mixture_of_other_formulas": [{"formula": "Tl4HgBr6", "space_group": "P4/mnc", "share_of_atoms": 0.489, "formation_energy_eV_per_atom": -0.865, "structure_is_from": "the Materials Project"}, {"formula": "NaBr", "space_group": "Fm-3m", "share_of_atoms": 0.4, "formation_energy_eV_per_atom": -1.8, "structure_is_from": "the Materials Project"}, {"formula": "TlHgBr3", "space_group": "Pnma", "share_of_atoms": 0.111, "formation_energy_eV_per_atom": -0.725, "structure_is_by_analogy": true}], "energy_above_that_mixture_meV_per_atom": 47}, "structure": {"cell": {"a": 8.478, "c": 23.019}, "sites": [["Na", "9d", 0.5, 0, 0.5], ["Tl", "9e", 0.5, 0, 0], ["Hg", "3b", 0, 0, 0.5], ["Br", "6c", 0, 0, 0.238], ["Br", "18h", 0.1609, 0.8391, 0.5692]], "relaxed_in": "r²SCAN+rVV10", "before_relaxation": {"source": "a calculated one from the Alexandria database", "space_group": "R-3m", "cell": {"a": 8.754, "c": 23.189}, "sites": [["Na", "9d", 0.5, 0, 0.5], ["Tl", "9e", 0.5, 0, 0], ["Hg", "3b", 0, 0, 0.5], ["Br", "6c", 0, 0, 0.2386], ["Br", "18h", 0.1588, 0.8412, 0.569]]}}, "notes_on_the_results": {"notes": ["Through its 6 Br, Na shares edges with 4 Na, 4 Tl and 2 Hg, and corners with 6 Tl. Through its 6 Br, Tl shares edges with 4 Na, 4 Tl and 2 Hg, and corners with 6 Na. Through its 6 Br, Hg shares edges with 6 Na and 6 Tl.", "No moments survive from a start with parallel spins.", "The band gap is indirect, from the zone-boundary point k = (0, 0, 1.5) to Γ. The least direct gap lies at the zone-boundary point k = (0, 0, 1.5). Here k is in the reciprocal axes of the conventional cell."], "on_the_method": {"known_error": "On compounds with a large volume per atom in our tests, it missed measured formation enthalpies by 0.06 eV per atom and volumes by 1.7% on average. Its competing phases and elements may have used any of our builds. Put on one zero, their energies agreed within 0.13 meV per atom in nine of ten, but about one magnetic run in fifty ended in another state."}}, "run_times": {"relaxation_and_ground_state": ["The learned potential PET-MAD, first guess at the structure, which DFT may not use (15 atoms): 10 s on 4 vCPUs (Intel Xeon).", "Our DFT code, r²SCAN+rVV10 single point, 2 runs (15 atoms): 12 s (16 k-points) and 14 s (25 k-points, spin-polarised) on 4 vCPUs (Intel Xeon).", "Our DFT code, r²SCAN+rVV10 relaxation, 2 runs (15 atoms): 10 s (25 k-points, 6 steps) and 12 s (108 k-points, 2 steps) on 16 vCPUs (Intel Xeon).", "Our DFT code, r²SCAN+rVV10 single point with band energies, 2 runs (15 atoms, 25 k-points): 10 s (bands at 24 k-points) and 12 s (bands at 36 k-points) on 16 vCPUs (Intel Xeon).", "Our DFT code, r²SCAN+rVV10+SOC single point with band energies (15 atoms, 16 k-points, bands at 10 k-points): 15 s on 16 vCPUs (Intel Xeon).", "Together these used 18 vCPU-minutes."]}}